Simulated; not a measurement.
{"formula": "Au4InSn2Sb", "space_group": "I4/mmm", "property": "relaxed structure and formation energy", "method": {"name": "r²SCAN", "program": "dft", "known_error": "On alloys and other crystals with few anions or none in our tests, it missed measured formation enthalpies by 0.05 eV per atom and volumes by 1.5% on average. Its competing phases and elements may have used any of our builds. Put on one zero, their energies agreed within 0.13 meV per atom in nine of ten, but about one magnetic run in fifty ended in another state."}, "notes": ["A learned potential took the relaxation's first steps, and DFT finished it. No distortion of lower symmetry was looked for, except any that an order of spins or orbitals brings, so the crystal may be unstable against one.", "The values with spin–orbit coupling rest on a further run, with no atom moved. All the others leave it out.", "The hull is built from a list of measured and predicted phases of these elements, in the same method. Most of those were relaxed by a learned potential and then loosely by DFT, which in a few left the potential's cell as it was.", "In our tests the cohesive energies of 22 transition metals missed by 0.4 eV per atom on average, and a compound carries its elements' errors in proportion.", "The states at the Fermi level are averaged over about 0.1 eV.", "A label such as Au1 counts that element's sites, in the structure's order.", "Our list of phases has no other structure of this formula, so none was compared.", "r²SCAN puts grey tin, the reference for Sn, about 0.1 eV per atom too far below white tin, the metal (against the real difference in Mehl et al., arXiv:2010.07168). So a metal's formation energy can be about 0.1 eV too high for each Sn atom, as our fit to measured intermetallics also finds, with a wide scatter. That changes its energy above the hull only where elemental Sn is a competing phase."], "structure": {"cell": {"a": 5.695, "c": 11.356}, "sites": [["Au", "4c", 0, 0.5, 0], ["Au", "4e", 0, 0, 0.246], ["In", "2a", 0, 0, 0], ["Sn", "4d", 0, 0.5, 0.25], ["Sb", "2b", 0, 0, 0.5]], "relaxed_in": "r²SCAN", "before_relaxation": {"source": "a calculated one from the Alexandria database", "space_group": "I4/mmm", "cell": {"a": 5.796, "c": 11.362}, "sites": [["Au", "4c", 0, 0.5, 0], ["Au", "4e", 0, 0, 0.2484], ["In", "2a", 0, 0, 0], ["Sn", "4d", 0, 0.5, 0.25], ["Sb", "2b", 0, 0, 0.5]]}}, "values": {"formation_energy_eV_per_atom": -0.106, "energy_above_hull_meV_per_atom": 45, "cohesive_energy_eV_per_atom": 3.25, "band_gap_eV": 0.0, "states_at_fermi_level_per_eV_per_atom": 0.39, "unenhanced_sommerfeld_coefficient_mJ_per_K2_per_mol_of_atoms": 0.92, "density_g_per_cm3": 11.38, "volume_Å3_per_atom": 23.02, "magnetic_order": "none", "formation_energy_with_spin_orbit_eV_per_atom": -0.103, "band_gap_with_spin_orbit_eV": 0.0, "states_at_fermi_level_with_spin_orbit_per_eV_per_atom": 0.39, "dimensions_of_bonding": 3, "is_polar": false, "nearest_neighbours_Å": {"Au–In": 2.79, "Au–Sn": 2.84, "Au–Sb": 2.85}, "neighbours": {"Au1": "2 Sn at 2.84 Å, 2 In at 2.85 Å and 2 Sb at 2.85 Å", "Au2": "1 In at 2.79 Å, 4 Sn at 2.85 Å and 1 Sb at 2.88 Å", "In": "6 Au (2 at 2.79 and 4 at 2.85 Å) [octahedron]", "Sn": "6 Au (2 at 2.84 and 4 at 2.85 Å) [octahedron]", "Sb": "6 Au (4 at 2.85 and 2 at 2.88 Å) [octahedron]"}, "shortest_distances_of_other_pairs_Å": {"Au–Au": 3.99}, "lowest_mixture_of_other_formulas": [{"formula": "Au2InSn", "space_group": "P2_1/m", "share_of_atoms": 0.5, "formation_energy_eV_per_atom": -0.214, "structure_is_from": "Alexandria"}, {"formula": "AuSn", "space_group": "P6_3/mmc", "share_of_atoms": 0.25, "formation_energy_eV_per_atom": -0.13, "structure_is_from": "the Materials Project"}, {"formula": "AuSb2", "space_group": "Pa-3", "share_of_atoms": 0.188, "formation_energy_eV_per_atom": -0.059, "structure_is_from": "the Materials Project"}, {"formula": "Au", "share_of_atoms": 0.062}], "energy_above_that_mixture_meV_per_atom": 45}, "notes_on_the_results": {"notes": ["The formation energy is relative to fcc Au, tetragonal In, grey Sn and rhombohedral Sb.", "No lower state came from starting with parallel spins."]}, "run_times": {"relaxation_and_ground_state": ["The learned potential PET-MAD, first guess at the structure, which DFT may not use (8 atoms): 14 s on 4 vCPUs (AMD EPYC).", "r²SCAN single point, 5 runs (8 atoms): from 6 s (200 k-points, light settings) to 12 s (200 k-points, spin-polarised, light settings) on 4 vCPUs (AMD EPYC), summing to 50 s.", "r²SCAN relaxation (8 atoms, 200 k-points, 4 steps): 16 s on 4 vCPUs (AMD EPYC).", "r²SCAN relaxation (8 atoms, 432 k-points, 4 steps): 6 s on 16 vCPUs (AMD EPYC).", "r²SCAN single point with band energies (8 atoms, 245 k-points, bands at 105 k-points): 17 s on 4 vCPUs (AMD EPYC).", "r²SCAN single point with density of states (8 atoms, 5×5×5 k-mesh, 10×10×10 k-mesh for the density of states): 19 s on 4 vCPUs (AMD EPYC).", "r²SCAN+SOC single point with density of states (8 atoms, 5×5×5 k-mesh, 10×10×10 k-mesh for the density of states): 19 s on 16 vCPUs (AMD EPYC).", "Together these used 14 vCPU-minutes."]}}